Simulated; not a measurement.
{"formula": "Cs2PuI6", "space_group": "Fm-3m", "property": "relaxed structure and formation energy", "method": {"name": "r²SCAN+rVV10", "program": "dft", "known_error": "On compounds of Pa to Cm in our tests, with or without rVV10, it missed over 50 measured formation enthalpies by 0.07 to 0.08 eV per atom and 147 volumes by 2.2% on average."}, "notes": ["A learned potential took the relaxation's first steps, and DFT finished it. No distortion of lower symmetry was looked for, except any that an order of spins or orbitals brings, so the crystal may be unstable against one.", "The values with spin–orbit coupling rest on a further run, with no atom moved and the spins started along c. All the others leave it out. With Pa to Cm we haven't tested the coupling's effect on the formation energy against measurement, and it can differ much between functionals and between programs.", "The hull is built from a list of measured and predicted phases of these elements, in the same method. Most of those were relaxed by a learned potential and then loosely by DFT, which in a few left the potential's cell as it was.", "In our tests the cohesive energies of Th to Cm missed by up to 1 eV per atom.", "The density takes Pu's mass number as 244.", "The formation energy is relative to bcc Cs, distorted δ-Pu (not its usual form, antiferromagnetic in r²SCAN+rVV10, unlike the real metal) and solid I₂.", "A partly filled 5f shell has several states in r²SCAN, and a calculation can end in one that is up to 0.1 eV per atom above the lowest, with another gap and another ranking of the magnetic orders.", "The moments on plutonium are the spins alone, without the orbital moment, which opposes the spin and is usually as large or larger. The real moments on plutonium, and their order, may be quite different, or they may vanish.", "Plutonium has no stable isotope, so this crystal is radioactive.", "Its gap is called direct or indirect in the zone of the magnetic cell, which is twice as large as the crystal's primitive cell and folds its bands. r²SCAN puts the filled 5f levels of plutonium too high and the empty ones too low, so the real gap may be much wider than r²SCAN's, as it was by 1.5 to 2 eV in our tests of three dioxides.", "r²SCAN+rVV10 can choose the wrong magnetic order, or give one to a crystal that really has none."], "caution": "Some of these results are doubtful; see the notes after them.", "values": {"formation_energy_eV_per_atom": -1.469, "energy_above_hull_meV_per_atom": 7, "cohesive_energy_eV_per_atom": 3.02, "band_gap_eV": 0.6, "gap_is_direct": false, "least_direct_gap_eV": 0.66, "density_g_per_cm3": 5.18, "volume_Å3_per_atom": 45.3, "magnetic_order": "antiferromagnetic", "kind_of_order_is_decided_in_this_method": true, "net_moment_μB_per_formula_unit": 0.0, "formation_energy_with_spin_orbit_eV_per_atom": -1.487, "band_gap_with_spin_orbit_eV": 0.53, "dimensions_of_bonding": 3, "is_polar": false, "nearest_neighbours_Å": {"Pu–I": 2.98, "Cs–I": 4.16}, "neighbours": {"Cs": "12 I at 4.16 Å [CsI₁₂ cuboctahedron]", "Pu": "6 I at 2.98 Å [PuI₆ octahedron]", "I": "1 Pu at 2.98 Å and 4 Cs at 4.16 Å"}, "lowest_mixture_of_other_formulas": [{"formula": "Cs2PuI5", "space_group": "Pnma", "share_of_atoms": 0.741, "formation_energy_eV_per_atom": -1.646, "structure_is_from": "Alexandria"}, {"formula": "CsI4", "space_group": "P2_1/c", "share_of_atoms": 0.185, "formation_energy_eV_per_atom": -0.77, "structure_is_from": "the Materials Project"}, {"formula": "PuI3", "space_group": "Cmcm", "share_of_atoms": 0.074, "formation_energy_eV_per_atom": -1.414, "structure_is_from": "the Materials Project"}], "energy_above_that_mixture_meV_per_atom": -2}, "structure": {"cell": {"a": 11.77}, "sites": [["Cs", "8c", 0.25, 0.25, 0.25], ["Pu", "4a", 0, 0, 0], ["I", "24e", 0.2533, 0, 0]], "relaxed_in": "r²SCAN+rVV10", "before_relaxation": {"source": "a calculated one from the Alexandria database", "space_group": "Fm-3m", "cell": {"a": 12.135}, "sites": [["Cs", "8c", 0.25, 0.25, 0.25], ["Pu", "4a", 0, 0, 0], ["I", "24e", 0.2475, 0, 0]]}}, "notes_on_the_results": {"notes": ["The crystal lies 7 meV per atom above another structure of this formula, one built by analogy with a form of Cs₂PuCl₆, in space group P-3m1. That structure has a formation energy of −1.475 eV per atom and 44.8 Å³ per atom, and is listed with 9 atoms in its primitive cell. On its own mesh of k-points, that structure's gap is 0.6 eV in r²SCAN+rVV10 (a full calculation may find another magnetic order, and a gap that differs by about 1 eV).", "In its magnetic order, a distortion strains the crystal by up to 0.8%, which is averaged out in the structure that is given.", "Spin–orbit coupling changes the gap by at most a third, and on average narrows the direct gaps by under a third of the least one, so the bands are taken not to be inverted by it. Its band edges weren't searched for again with spin–orbit coupling, so its gap with that may be too wide."]}, "run_times": {"relaxation_and_ground_state": ["The learned potential PET-OMat, first guess at the structure, which DFT may not use (9 atoms): 11 s on 4 vCPUs (AMD EPYC).", "r²SCAN+rVV10 single point, 4 runs (9 atoms, spin-polarised): from 45 s (3×3×3 k-mesh, light settings) to 93 s (128 k-points) on 4 vCPUs (Intel Xeon), summing to 4.7 min.", "r²SCAN+rVV10 single point, 2 runs (18 atoms, 32 k-points, spin-polarised, light settings): 16 to 28 s each on 16 vCPUs (AMD EPYC).", "r²SCAN+rVV10 relaxation, 4 runs (spin-polarised): from 20 s (9 atoms, 5×5×5 k-mesh, 2 steps) to 1.9 min (18 atoms, 36 k-points, 6 steps) on 16 vCPUs, summing to 6.0 min.", "r²SCAN+rVV10 single point with band energies, 3 runs (18 atoms, spin-polarised): from 69 s (49 k-points, bands at 40 k-points) to 1.7 min (49 k-points, bands at 30 k-points) on 16 vCPUs, summing to 4.5 min.", "r²SCAN+rVV10+SOC single point with band energies (18 atoms, 25 k-points, bands at 7 k-points): 19 min on 16 vCPUs (Intel Xeon).", "Together these used 8.3 vCPU-hours."]}}